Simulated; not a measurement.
{"what": "Decomposition of dmbd in the gas", "formula": "C6H10", "abbreviations": {"dmbd": "2,3-dimethylbutadiene, C6H10"}, "about": "The first step by which one uncharged molecule falls into two, in the gas, which competes with atomic layer deposition. Routes of several steps, chains of radicals, reactions between molecules and those on surfaces weren't searched, and any of them can be far faster. The molecule is a precursor, a co-reactant or a possible by-product of a cycle that deposits a conductor, and may never have been made. Formulas show which atoms are joined, and no multiple bonds.", "method": {"program": "Our DFT code, in Gaussian basis sets, with all electrons and scalar relativity (X2C), but for the values that are marked as in plane waves.", "search": "The learned potential OrbMol-v2 searched each species' shapes, conformers and spins. It also ranked the breaking of every bond outside a ring, and the usual eliminations, in which an atom or group moves through a ring of up to six to another that then leaves. It sought the saddles of up to six with low products. DFT followed the loss of each ligand from a metal, and what the potential found likeliest of the rest. Retro-ene steps, those that break two bonds of a ring, and most within one alkyl group weren't searched.", "structures": "The lowest few forms of each low spin, and the saddles, were relaxed in PBE0-D3(BJ), which also gave the harmonic vibrations. That used x2c-TZVPPall on C and H, and the energies' basis on other atoms.", "energies": "Single points on those structures, each with a search for lower electronic states, in x2c-TZVPPall (quadruple zeta from K on) with added diffuse functions, and with no counterpoise correction. Open shells are unrestricted, and so is a singlet where that lowers it. Each species has the spin that is lowest in ωB97M-V, which is the main method, and a saddle has the molecule's. ωB97M(2) is a double hybrid, which can fail badly for a partly filled d shell.", "CCSD(T)": "On restricted Hartree–Fock orbitals, in x2c-TZVPPall, plus MP2's change on going to x2c-QZVPPall with added diffuse functions. Hf to Hg instead have cc-pwCVTZ-PP and cc-pwCVQZ-PP, with core potentials. The valence is correlated, with any shells just under it. It isn't extrapolated to a complete basis.", "ωB97M-V in PySCF": "A repeat in a second code, PySCF, on the same structures, in def2-TZVPPD, which has core potentials beyond Kr and otherwise no relativity.", "plane_waves": "Four functionals that are used on metals' surfaces are shown for comparison, and enter no rate. They are PAW single points on the same structures and spins, with 10 Å or more between periodic images, and cutoffs centred on 510 or 570 eV. RPBE has no dispersion, and optB88-vdW is close kin to rev-vdW-DF2, so their agreement shows little.", "thermal_terms": "An ideal gas of rigid rotors with unscaled harmonic vibrations, in one conformer. The entropy of modes under about 100 cm⁻¹ is damped by Grimme's formula. All the methods share these terms, and the spin–orbit shift.", "charges_and_bond_orders": "Intrinsic charges come from our DFT code's own form of intrinsic atomic orbitals, and bond orders are Wiberg–Mayer indices in similar orbitals.", "rates": "A channel with a saddle has transition-state theory's rate, with no tunnelling. One without is a rough ceiling, as no path was calculated: the equilibrium constant, times the rate at which its products would rejoin at every collision of hard spheres 5 Å across. That ceiling and kT/h cap every channel. A barrier to rejoining, a change of spin or the need to line up can make the real rate lower by powers of ten. Each is then slowed to 100 Pa of N2 by Lindemann and Hinshelwood's formula, with strong collisions and harmonic states. They're forward rates alone, and an error of 10 kJ/mol changes one 8-fold at 300 °C. The shared entropies' error can be tenfold too, and isn't in the spread."}, "check_against_measurements": "On 36 measured main-group bond enthalpies (nearly all to H, halogens or alkyls, and none of them to Ga or In), ωB97M-V is off by a mean of 10 kJ/mol (3.1%), and passes the marks that were set beforehand. Against 5 measured rates of silanes' and aluminium alkyls' eliminations at high pressure, the rates were off by a mean factor of 18.1 in ωB97M-V, 19.8 in PBE0-D3(BJ) and 86.0 in r²SCAN-D4. As free-energy barriers, in ωB97M-V, 8 differences between them of over 0.2 eV (0.68 on average) were 29% off, and 100% had the right sign. So ωB97M-V missed our pass mark (tenfold, with differences under 50% off and 85% right in sign). No transition metal's rate was checked, nor the slowing at low pressure.", "searched": {"starts_of_the_molecule": 32, "channels_ranked_by_the_learned_potential": 5, "saddles_sought": 0, "saddles_that_it_found": 0}, "doubts": ["A molecule with a ring or a multiple bond often falls apart fastest by a shift of hydrogen, a retro-ene step or its ring's opening, which the total lacks."], "channels": [{"reaction": "dmbd → CH3C(CH2)CCH2 + CH3", "how": "a covalent bond breaks", "products_less_the_molecule": {"enthalpy_at_298_K_kJ_per_mol": {"ωB97M-V": 381.9, "PBE0-D3(BJ)": 370.2, "r²SCAN-D4": 342.0, "ωB97M(2)": 392.1, "CCSD(T)": 386.1, "ωB97M-V in PySCF": 382.4}, "agreement": "They agree on its sign, and span 50 kJ/mol, or 13% of ωB97M-V's.", "the_same_in_plane_waves": {"rev-vdW-DF2": 366.5, "r²SCAN+rVV10": 344.2, "optB88-vdW": 359.1, "RPBE": 324.1}, "PBE0-D3(BJ)_entropy_at_298_K_and_1_bar_J_per_mol_K": 194}, "ceiling_on_the_forward_rate_at_300_°C": {"log10_per_s_in_100_Pa_of_N2": {"ωB97M-V": -14.6, "PBE0-D3(BJ)": -13.5, "r²SCAN-D4": -11.0, "ωB97M(2)": -15.5, "CCSD(T)": -15.0}, "in_ωB97M-V": {"at_high_pressure": {"log10_per_s": -14.6, "Arrhenius_energy_kJ_per_mol": 382, "log10_of_the_prefactor_per_s": 20.2}, "log10_of_the_share_of_10_Pa_of_this_reactant_that_this_step_alone_would_split_at_equilibrium": -10.3}}}, {"reaction": "dmbd → CH3C(CH2)C(CH2)CH2 + H", "how": "a covalent bond breaks", "products_less_the_molecule": {"enthalpy_at_298_K_kJ_per_mol": {"ωB97M-V": 377.9, "PBE0-D3(BJ)": 363.5, "r²SCAN-D4": 355.7, "ωB97M(2)": 382.3, "CCSD(T)": 379.4, "ωB97M-V in PySCF": 378.0}, "agreement": "They agree on its sign, and span 27 kJ/mol, or 7% of ωB97M-V's.", "the_same_in_plane_waves": {"rev-vdW-DF2": 373.2, "r²SCAN+rVV10": 355.8, "optB88-vdW": 368.8, "RPBE": 349.8}, "PBE0-D3(BJ)_entropy_at_298_K_and_1_bar_J_per_mol_K": 131}, "ceiling_on_the_forward_rate_at_300_°C": {"log10_per_s_in_100_Pa_of_N2": {"ωB97M-V": -16.9, "PBE0-D3(BJ)": -15.6, "r²SCAN-D4": -14.9, "ωB97M(2)": -17.3, "CCSD(T)": -17.0}, "in_ωB97M-V": {"at_high_pressure": {"log10_per_s": -16.9, "Arrhenius_energy_kJ_per_mol": 380, "log10_of_the_prefactor_per_s": 17.7}, "log10_of_the_share_of_10_Pa_of_this_reactant_that_this_step_alone_would_split_at_equilibrium": -11.7}}}], "these_channels_together": {"conditions": "10 Pa of the vapour in 100 Pa of N2. In ωB97M-V at 300 °C the fastest is dmbd → CH3C(CH2)CCH2 + CH3, which has only a ceiling. It's for single molecules, with no oligomer counted.", "fastest_of_them_at_300_°C": "the same in every method", "log10_of_the_ceiling_on_the_forward_rate_per_s": {"100 °C": {"ωB97M-V": -33.3, "PBE0-D3(BJ)": -31.6, "r²SCAN-D4": -27.7, "ωB97M(2)": -34.7, "CCSD(T)": -33.8}, "200 °C": {"ωB97M-V": -22.0, "PBE0-D3(BJ)": -20.7, "r²SCAN-D4": -17.6, "ωB97M(2)": -23.1, "CCSD(T)": -22.4}, "300 °C": {"ωB97M-V": -14.6, "PBE0-D3(BJ)": -13.5, "r²SCAN-D4": -11.0, "ωB97M(2)": -15.5, "CCSD(T)": -15.0}, "400 °C": {"ωB97M-V": -9.4, "PBE0-D3(BJ)": -8.5, "r²SCAN-D4": -6.3, "ωB97M(2)": -10.2, "CCSD(T)": -9.8}}, "spread_across_methods_in_powers_of_ten": {"100 °C": 7.0, "200 °C": 5.5, "300 °C": 4.6, "400 °C": 3.9}, "°C_at_which_the_ceiling_on_the_forward_rate_reaches_0.01_per_s": {"ωB97M-V": 625, "PBE0-D3(BJ)": 600, "r²SCAN-D4": 530, "ωB97M(2)": 650, "CCSD(T)": 635}, "°C_at_which_dmbd → CH3C(CH2)CCH2 + CH3_alone_would_split_1%_of_10_Pa_of_its_reactant_at_equilibrium": {"ωB97M-V": "over 800", "PBE0-D3(BJ)": 785, "r²SCAN-D4": 705, "ωB97M(2)": "over 800", "CCSD(T)": "over 800"}}, "species": [{"species": "dmbd", "spin_in_ωB97M-V": "singlet", "in_PBE0-D3(BJ)": {"bond_lengths_Å": {"C–H": [1.08, 1.09], "C–C": [1.34, 1.47, 1.5]}, "dipole_moment_D": 0.0, "highest_filled_level_eV": -6.67, "orbital_gap_eV": 5.83, "zero_point_energy_kJ_per_mol": 373.1, "entropy_at_298_K_J_per_mol_K": 329, "atoms_Å": "C 0.000 0.000 0.000; H 1.030 0.186 0.273; H -0.170 -0.546 -0.920; C -1.025 0.416 0.749; C -2.434 0.131 0.325; H -2.962 -0.460 1.077; H -3.000 1.055 0.185; H -2.448 -0.422 -0.613; C -0.808 1.158 2.001; C -1.833 1.574 2.750; H -1.663 2.120 3.670; H -2.863 1.387 2.478; C 0.601 1.443 2.426; H 1.129 2.033 1.673; H 1.167 0.518 2.565; H 0.615 1.995 3.364"}}, {"species": "CH3C(CH2)C(CH2)CH2", "spin_in_ωB97M-V": "doublet", "in_PBE0-D3(BJ)": {"bond_lengths_Å": {"C–H": [1.08, 1.09], "C–C": [1.33, 1.38, 1.39, 1.49, 1.5]}, "atoms_Å": "C 0.000 0.000 0.000; H 0.333 0.531 0.882; H -0.548 -0.919 0.149; C 0.263 0.508 -1.260; C 0.979 1.687 -1.405; H 1.300 2.243 -0.533; H 1.260 2.063 -2.378; C -0.206 -0.223 -2.467; C -0.574 0.430 -3.568; H -0.576 1.511 -3.615; H -0.905 -0.105 -4.450; C -0.263 -1.717 -2.394; H -1.015 -2.052 -1.674; H -0.520 -2.143 -3.363; H 0.694 -2.133 -2.069"}}, {"species": "H", "spin_in_ωB97M-V": "doublet"}, {"species": "CH3C(CH2)CCH2", "spin_in_ωB97M-V": "doublet", "in_PBE0-D3(BJ)": {"bond_lengths_Å": {"C–H": [1.08, 1.09], "C–C": [1.3, 1.35, 1.39, 1.51]}, "atoms_Å": "C 0.000 0.000 0.000; H -0.232 0.831 0.663; H 1.014 -0.041 -0.391; C -0.888 -0.891 -0.312; C -1.808 -1.820 -0.632; C -2.641 -1.669 -1.739; H -2.571 -0.799 -2.376; H -3.375 -2.427 -1.978; C -1.932 -3.050 0.237; H -1.229 -3.023 1.067; H -1.739 -3.950 -0.350; H -2.943 -3.127 0.643"}}, {"species": "CH3", "spin_in_ωB97M-V": "doublet", "in_PBE0-D3(BJ)": {"bond_lengths_Å": {"C–H": [1.08]}, "atoms_Å": "C 0.000 0.000 0.000; H 0.208 0.568 0.894; H -0.318 -1.029 0.076; H 0.110 0.460 -0.970"}}], "relaxed_again_in_plane_waves": {"method": "From the same search, relaxed in rev-vdW-DF2 with the spin held, and with vibrations by finite differences. Its entropy is harmonic, at 1 bar, with softer modes raised to 50 cm⁻¹.", "species": [{"species": "dmbd", "in_rev-vdW-DF2": {"spin": "singlet", "entropy_at_298_K_J_per_mol_K": 334, "wavenumbers_cm⁻¹_(imaginary_as_negative)": "86 213 224 298 326 398 464 481 547 642 726 766 879 881 906 954 983 1010 1027 1033 1172 1328 1361 1364 1390 1399 1432 1432 1443 1462 1607 1631 2941 2941 2990 2990 3030 3031 3063 3064 3145 3146"}}]}, "run_times": ["search over shapes, conformers and spins, with the learned potential OrbMol-v2, 4 runs (4 to 16 atoms): 16 to 46 s each on 4 vCPUs (AMD EPYC, Intel Xeon).", "rev-vdW-DF2 relaxations and vibrations in plane waves, in our DFT code (16 atoms): 898 s on 8 vCPUs (AMD EPYC).", "single points in four functionals in plane waves, in our DFT code, 6 runs (1 to 16 atoms): 67 to 174 s each on 8 vCPUs (AMD EPYC).", "PBE0-D3(BJ) relaxations and vibrations, in our DFT code, 5 runs (1 to 16 atoms): 3 to 87 s each on 4 vCPUs (AMD EPYC).", "single points in four functionals, with PBE0's charges and bond orders, in our DFT code, 5 runs (1 to 16 atoms): 4 to 69 s each on 4 vCPUs (AMD EPYC).", "survey of the ways to fall apart, with the learned potential OrbMol-v2 (16 atoms): 35 s on 4 vCPUs (AMD EPYC).", "CCSD(T) in a triple-zeta basis, and MP2 in a quadruple-zeta one, in our DFT code, 2 runs (15 to 16 atoms): 42 to 346 s each on 16 vCPUs (AMD EPYC).", "CCSD(T) in a triple-zeta basis, and MP2 in a quadruple-zeta one, in our DFT code, 2 runs (1 to 4 atoms): 2 to 4 s each on 4 vCPUs (AMD EPYC).", "CCSD(T) in a triple-zeta basis, and MP2 in a quadruple-zeta one, in our DFT code (12 atoms): 136 s on 8 vCPUs (AMD EPYC)."]}